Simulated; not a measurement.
{"formula": "PdGaRhO6", "space_group": "P4_2nm", "property": "magnetic ordering temperature, exchange couplings and magnons", "method": {"name": "r²SCAN linear response, with a classical Monte Carlo", "program": "The DFT code and UppASD 6.0.2"}, "notes": ["The spins are turned slightly, with all the electrons free to relax, and the energy is mapped on E = −Σ J e·e over pairs of unit vectors, so a positive J favours parallel spins.", "The magnons are from linear spin-wave theory without anisotropy.", "The Curie–Weiss temperature is much rougher than an ordering temperature, and can have the wrong sign where couplings compete.", "A coupling's neighbours are the number of such pairs that an atom of its first site has, on average.", "With the same couplings, quantum spins S would have mean-field and Curie–Weiss temperatures (S + 1)/S times as large as these classical ones.", "An element's sites are numbered as they come in the structure.", "The remaining notes are on the crystal's structure and ground state.", "r²SCAN can choose the wrong magnetic order, or give one to a crystal that really has none."], "caution": "The crystal's structure or ground state is in some doubt; see the notes after the results.", "values": {"neel_temperature_K": 67, "mean_field_temperature_K": 101, "curie_weiss_temperature_K": -143, "model_keeps_the_order": true, "magnon_bandwidth_meV": 32, "fastest_magnon_speed_km_per_s": 17, "slowest_magnon_speed_km_per_s": 8.0, "mean_spins_with_what_they_induce_μB": {"Rh": 1.75}, "chief_couplings": [{"pair": "Rh–Rh", "distance_Å": 4.51, "neighbours": 4, "spins": "opposed", "J_meV": -3.06}, {"pair": "Rh–Rh", "distance_Å": 5.58, "neighbours": 4, "spins": "opposed", "J_meV": -4.87}, {"pair": "Rh–Rh", "distance_Å": 5.58, "neighbours": 4, "spins": "parallel", "J_meV": 0.26}, {"pair": "Rh–Rh", "distance_Å": 6.37, "neighbours": 2, "spins": "parallel", "J_meV": -1.7}, {"pair": "Rh–Rh", "distance_Å": 6.37, "neighbours": 2, "spins": "parallel", "J_meV": 0.26}, {"pair": "Rh–Rh", "distance_Å": 8.47, "neighbours": 8, "spins": "parallel", "J_meV": -0.34}, {"pair": "Rh–Rh", "distance_Å": 8.47, "neighbours": 8, "spins": "opposed", "J_meV": -0.01}, {"pair": "Rh–Rh", "distance_Å": 10.21, "neighbours": 8, "spins": "parallel", "J_meV": -0.16}]}, "structure": {"cell": {"a": 4.506, "c": 9.163}, "sites": [["Pd", "2a", 0, 0, 0], ["Ga", "2a", 0, 0, 0.332], ["Rh", "2a", 0, 0, 0.6645], ["O", "4c", 0.1904, 0.1904, 0.4981], ["O", "4c", 0.1927, 0.1927, 0.8302], ["O", "4c", 0.1961, 0.1961, 0.1688]], "relaxed_in": "r²SCAN", "starting_structure": "a calculated one from the Alexandria database"}, "ground_state": {"method": "r²SCAN", "program": "dft", "energy_above_hull_meV_per_atom": 48, "magnetic_order": "antiferromagnetic"}, "notes_on_the_results": {"notes": ["In this calculation it is an insulator, with a gap of 0.33 eV. That is judged on a k-mesh, between whose points so narrow a gap may close. The moments on O1 (0.13 μB), O2 (0.13 μB) and O3 (0.12 μB) count as induced, and not as spins. Induced moments are by Hirshfeld's partitioning.", "All of one atom's couplings add up to: Rh +26.0 meV. In such a sum each counts as positive where it favours this order. The model fades them out between 7 and 14 Å, and each sum is of the faded ones, though the chief couplings are given whole. In the model, parallel spins lie 32 meV per spin above this order, with the structure held.", "In the model this order is stable against every small turn, so no spiral, canting or other order lies lower.", "The response is on a k-mesh of 72 points, with a smearing of 0.05 eV.", "Moments on 4d and 5d elements, here Rh, often shrink when they're turned far, which this model leaves out.", "The remaining notes are on the crystal's structure and ground state.", "Without a U, the gap in r²SCAN of a compound with moments on an open d shell can be several times too narrow.", "The ground state leaves out spin–orbit coupling, which is strong on Rh, and can change or remove the moments, and with them the order and any gap."]}, "run_times": {"this_property": ["r²SCAN single point (36 atoms, 36 k-points, spin-polarised, light settings): 34 s on 4 vCPUs (AMD EPYC).", "r²SCAN single point with exchange couplings (36 atoms, 72 k-points, spin-polarised): 11 min on 16 vCPUs (Intel Xeon).", "UppASD, classical Heisenberg Monte Carlo temperature scan with the model's ground state and spin waves (4 spins and 268 couplings per cell, supercells of some thousands of spins): 87 s on 2 vCPUs (AMD EPYC).", "Together these used 2.9 vCPU-hours."]}}